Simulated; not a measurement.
{"formula": "FeOCl", "space_group": "Pmmn", "property": "the formation energy and the cohesive energy", "method": {"name": "the RPA on formation and cohesion, starting from the crystal as relaxed in r²SCAN+U+rVV10 (U = 2.5 eV on Fe)", "program": "VASP 6.6.1", "as_run": ["VASP calculated the energy by the RPA, with exact exchange, on r²SCAN's orbitals, for the structure that r²SCAN+U+rVV10 relaxed, and moved no atom."], "by_quantity": ["formation energy: RPA; from ferromagnetic bcc Fe, O₂ molecules and Cl₂ molecules", "cohesive energy: RPA"], "in_general": "Exact exchange plus correlation in the random-phase approximation (RPA), on r²SCAN's orbitals, for the relaxed crystal, its elements and most free atoms, without vibrations. It takes metals and magnets. In our tests it missed 41 measured formation enthalpies by 0.05 eV per atom on average, and r²SCAN by 0.07. Twelve light insulators' cohesive energies were 0.1 to 0.4 eV per atom below the measurements in Goldzak et al. (2022). VASP gives the exchange and correlation energies. In a second check, our DFT code repeats them for the crystal and most elements, but no free atom. Our own scripts combine and extrapolate runs with several cutoffs, k-meshes, boxes and frozen cores.", "caveats": ["In our tests on six magnetic compounds with O, S or F and no f element, VASP's RPA missed the measured formation enthalpies by 0.05 eV per atom on average (r²SCAN by 0.08), and bound NiO 0.12 too weakly.", "The error is judged from the changes with the k-mesh and from tests against a second program. The cohesive energy's error also has an allowance for the free atoms, which is largest, and partly a guess, for an open d shell. Both errors leave out the RPA's own error.", "The RPA's orbitals, r²SCAN's and not PBEsol's, were chosen here partly because they matched measured energies and volumes slightly better, in tests that may have included this crystal."]}, "notes": ["In our tests on six magnetic compounds with O, S or F and no f element, VASP's RPA missed the measured formation enthalpies by 0.05 eV per atom on average (r²SCAN by 0.08), and bound NiO 0.12 too weakly. Our DFT code's RPA bound NiO and MnO 0.03 and 0.09 more weakly than VASP's did, so a formation energy's error allows 0.03 eV for each μB.", "The error is judged from the changes with the k-mesh and from tests against a second program. The cohesive energy's error also has an allowance for the free atoms, which is largest, and partly a guess, for an open d shell. Both errors leave out the RPA's own error. The calculations went as far as 32 k-points for FeOCl."], "structure": {"origin_choice": 2, "cell": {"a": 3.297, "b": 3.779, "c": 7.9}, "sites": [["Fe", "2a", 0.25, 0.25, 0.1155], ["O", "2b", 0.25, 0.75, 0.048], ["Cl", "2b", 0.25, 0.75, 0.668]], "relaxed_in": "r²SCAN+U+rVV10 (U = 2.5 eV on Fe)", "starting_structure": "a measured one from the Crystallography Open Database"}, "values": {"formation_energy_by_the_RPA_in_eV_per_atom": "-1.42 (from ferromagnetic bcc Fe, O₂ molecules and Cl₂ molecules)", "cohesive_energy_by_the_RPA_in_eV_per_atom": 4.03}, "notes_on_the_results": {"notes": ["VASP calculated the energy by the RPA, with exact exchange, on r²SCAN's orbitals, for the structure that r²SCAN+U+rVV10 relaxed, and moved no atom.", "Formation energy by the RPA: −1.42 ± 0.06 eV per atom, from ferromagnetic bcc Fe (space group Im-3m), O₂ molecules and Cl₂ molecules, whose energies were found beforehand. r²SCAN makes the moments of metallic Fe too large, so the magnetic part of its energy is the RPA's on PBEsol's orbitals, which in VASP raises the metal's energy by 0.03 eV for each Fe atom. Solid Fe is as r²SCAN+rVV10 relaxed it.", "r²SCAN+U+rVV10 itself gives a formation energy of −1.421 eV per atom, from Fe's fitted energy, O₂'s fitted energy and Cl₂'s fitted energy.", "Cohesive energy by the RPA: 4.03 ± 0.21 eV per atom, from free atoms, without zero-point motion. For comparison, it gives 4.2 ± 0.6 for ferromagnetic bcc Fe, 2.46 for O₂ molecules and 1.16 for Cl₂ molecules, in eV per atom.", "On the same structure as the RPA, exact exchange alone gives 2.2 eV per atom.", "FeOCl was run with spin, in the magnetic order that it was relaxed in, and r²SCAN's orbitals give it up to 4.0 μB on an atom."], "on_the_method": {"uncertainty_of_the_calculation": {"formation energy": "0.06 eV per atom", "cohesive energy": "0.21 eV per atom"}}}, "run_times": {"this_calculation": ["Choice of k-meshes: 1 s on 4 vCPUs (AMD EPYC).", "VASP, r²SCAN ground state, 2 runs (12 atoms, spin-polarised): 60 s (6 k-points) and 27 min (432 k-points) on 16 vCPUs (AMD EPYC).", "VASP, RPA@r²SCAN total energy with its ground state (12 atoms, 6 k-points, 540 eV cutoff, all bands, 360 eV response cutoff, spin-polarised): 5.5 h on 32 vCPUs (AMD EPYC).", "VASP, RPA@r²SCAN total energy at reduced cutoffs with its ground state, 3 runs (12 atoms, 400 eV cutoff, bands to 216 eV, 148 eV response cutoff, spin-polarised): from 8.8 min (6 k-points) to 3.0 h (32 k-points) on 32 vCPUs (AMD EPYC), summing to 4.2 h.", "Together these used 317 vCPU-hours."]}}